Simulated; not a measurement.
{"formula": "Na2Pt(SeO3)2", "space_group": "C2/m", "property": "refractive index and optical absorption", "method": {"name": "r²SCAN by independent particles, moved to HSE06's gap, without excitons, local fields, phonons or spin–orbit coupling", "program": "dft", "known_error": "In our tests on 54 crystals with direct gaps over 1.2 eV, it missed the refractive index measured below the gap by 3% on average, while Abbe numbers were about a quarter too high, and absorption near the edge was often only half the measured."}, "notes": ["If p, d or f levels of Pt form a band edge, spin–orbit coupling mixes them, which can brighten a weak or forbidden transition, though not one that parity forbids, and can shrink the spread between polarisations.", "If this gap lies between the filled and the empty d levels of Pt, excitations within that shell can absorb light far below it.", "The onsets share the error of HSE06's gap. We have no test on such crystals, and in our tests on nine compounds of Pd, Pt or Ir without moments, none an oxide, fluoride or chloride, HSE06 missed the measured gap by 0.3 eV on average, either way.", "Coordinates of k are in the reciprocal axes of the conventional cell.", "The remaining notes are on the crystal's structure and ground state.", "In our tests on compounds of Rh, Ir, Pd, Pt or Au with oxygen or a halogen, the gap in r²SCAN was typically 30 to 50% narrower than HSE06's, which may itself be too wide.", "With spin–orbit coupling a gap in r²SCAN is usually too narrow, so it needn't be nearer the real one than the gap without."], "caution": "Some of these results are doubtful; see the notes after them.", "structure": {"cell": {"a": 11.236, "b": 5.349, "c": 6.766, "beta": 121.18}, "sites": [["Na", "4i", 0.3559, 0, 0.2141], ["Pt", "2a", 0, 0, 0], ["Se", "4i", 0.2986, 0, 0.6987], ["O", "4i", 0.4078, 0, 0.6045], ["O", "8j", 0.1544, 0.2542, 0.1045]], "relaxed_in": "r²SCAN", "starting_structure": "a calculated one from the Alexandria database"}, "values": {"refractive_index_at_long_wavelengths": 1.86, "electronic_permittivity": 3.45, "refractive_index_at_589_nm": 1.9, "refractive_index_at_589_nm_by_polarisation": {"perpendicular to the bc plane": 1.8, "along c": 1.86, "along b": 2.04}, "birefringence_at_long_wavelengths": 0.216, "birefringence_at_589_nm": 0.249, "abbe_number": 25, "onset_of_direct_absorption_at_1_per_μm_eV": 3.85, "onset_above_band_gap_eV": 0.38, "onset_of_direct_absorption_at_10_per_μm_eV": 5.03, "direct_absorption_at_589_nm_per_μm": 0, "efficiency_of_an_ideal_solar_cell_0.5_μm_thick_by_direct_absorption_percent": 0.5}, "ground_state": {"method": "r²SCAN", "program": "dft", "energy_above_hull_meV_per_atom": 34, "magnetic_order": "none"}, "notes_on_the_results": {"notes": ["Every transition is moved up by 1.33 eV, which makes the least direct gap 3.48 eV, as in HSE06. That is also its band gap, to within 0.02 eV.", "The transition across r²SCAN's least direct gap, at a point near k = (0, 0.44, 0.5), is weak: its Kane energy 2|p|²/m is 0.02 eV, as a mean over polarisations. The first transition at that point whose mean Kane energy is 1 eV or more lies 2.02 eV higher.", "Direct absorption that is under 1 per μm, but can still matter in a thick piece, begins at the least direct gap of 3.48 eV.", "Some polarisation reaches 1 per μm at 3.83 eV, and at 5.12 eV all of them do, a spread of 1.29 eV. The first polarisation lies along b and the last at 22° from a, 90° apart.", "Up to 10 eV, the mean ε₂, smoothed by 0.1 eV, has 5 peaks, of which the lowest in energy and the most prominent are 0.68 at 4.5 eV, 3.7 at 5.9 eV, 3.4 at 6.6 eV and 4.1 at 7.5 eV.", "Spin–orbit coupling, which is left out, narrows the least direct gap by 0.11 eV, and may move the onsets by as much."]}, "run_times": {"this_property": ["HSE06 single point with band energies (11 atoms, 60 k-points, bands at 7 k-points): 19 s on 16 vCPUs (Intel Xeon).", "r²SCAN single point with independent-particle optics (11 atoms, 96 k-points, 48-point k-mesh for the optics, 94 bands, k·p interpolation between the k-points): 53 s on 4 vCPUs (Intel Xeon).", "r²SCAN single point with independent-particle optics (11 atoms, 96 k-points, 1 k-point for the optics, 22 empty bands): 9 s on 4 vCPUs (AMD EPYC).", "Together these used 9.2 vCPU-minutes."]}}